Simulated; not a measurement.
{"formula": "Na5P3O10", "space_group": "C2/c", "property": "infrared spectrum", "method": {"name": "r²SCAN, from the harmonic vibrations at Γ and the Born charges", "program": "dft", "known_error": "In our tests of r²SCAN on 200 measured infrared and Raman lines of 41 crystals, half of the frequencies were within 1.6% and nine in ten within 7%, soft ones worst, but no intensity was compared with a measurement."}, "notes": ["By symmetry, the optical modes are 25Ag + 26Bg, seen in Raman spectra alone; and 27Au + 27Bu, seen in infrared spectra alone.", "Only a few kinds of bond are examined in naming a mode's motion, so it may also stretch others.", "The lines are at their harmonic, transverse frequencies. Stability away from Γ wasn't calculated. Intensities are areas, averaged over directions and for a mole of the formula as it's written. A relative one has the largest as 100, and is null where symmetry forbids the line. Brackets give the direction of the field that is absorbed. Only the main shares of the kinetic energy are given.", "The remaining notes are on the crystal's structure and ground state.", "The gap in r²SCAN is typically 20 to 30% too narrow, by our tests."], "caution": "Some of these results are doubtful; see the notes after them.", "structure": {"cell": {"a": 15.918, "b": 5.201, "c": 11.186, "beta": 92.75}, "sites": [["Na", "4c", 0.25, 0.25, 0], ["Na", "8f", 0.038, 0.2395, 0.9603], ["Na", "8f", 0.1586, 0.2334, 0.7084], ["P", "4e", 0, 0.1977, 0.25], ["P", "8f", 0.1468, 0.3034, 0.4015], ["O", "8f", 0.0393, 0.0483, 0.1525], ["O", "8f", 0.0664, 0.399, 0.3071], ["O", "8f", 0.1186, 0.4094, 0.5197], ["O", "8f", 0.1501, 0.0135, 0.3931], ["O", "8f", 0.22, 0.447, 0.3525]], "relaxed_in": "r²SCAN", "starting_structure": "a measured one from the Crystallography Open Database"}, "values": {"infrared_active_lines": 54, "strongest_line_cm-1": 873, "its_intensity_km_per_mol": 1164, "total_intensity_km_per_mol": 8028, "highest_polar_longitudinal_frequency_cm-1": 1246, "lines": [{"frequency_cm-1": 47, "symmetry": "Au (∥ b)", "relative_intensity": 2, "raman_active": false, "kinetic_energy": "Na 78%, O 21%"}, {"frequency_cm-1": 48, "symmetry": "Bu (⊥ b)", "relative_intensity": 4, "raman_active": false, "kinetic_energy": "Na 73%, O 23%"}, {"frequency_cm-1": 49, "symmetry": "Bg", "relative_intensity": null, "raman_active": true, "kinetic_energy": "O 71%, Na 17%", "motion": "bends P₃O₁₀ groups"}, {"frequency_cm-1": 82, "symmetry": "Bg", "relative_intensity": null, "raman_active": true, "kinetic_energy": "O 48%, P 26%, Na 26%", "motion": "shifts P₃O₁₀ groups"}, {"frequency_cm-1": 92, "symmetry": "Au (∥ b)", "relative_intensity": 0, "raman_active": false, "kinetic_energy": "O 61%, Na 28%"}, {"frequency_cm-1": 94, "symmetry": "Bu (⊥ b)", "relative_intensity": 2, "raman_active": false, "kinetic_energy": "O 49%, Na 34%, P 17%", "motion": "turns P₃O₁₀ groups"}, {"frequency_cm-1": 96, "symmetry": "Ag", "relative_intensity": null, "raman_active": true, "kinetic_energy": "O 45%, Na 29%, P 26%", "motion": "shifts P₃O₁₀ groups"}, {"frequency_cm-1": 99, "symmetry": "Ag", "relative_intensity": null, "raman_active": true, "kinetic_energy": "O 43%, Na 38%, P 18%"}, {"frequency_cm-1": 102, "symmetry": "Bu (⊥ b)", "relative_intensity": 0, "raman_active": false, "kinetic_energy": "O 54%, Na 33%", "motion": "bends P₃O₁₀ groups"}, {"frequency_cm-1": 114, "symmetry": "Ag", "relative_intensity": null, "raman_active": true, "kinetic_energy": "O 82%", "motion": "bends P₃O₁₀ groups"}, {"frequency_cm-1": 116, "symmetry": "Bg", "relative_intensity": null, "raman_active": true, "kinetic_energy": "O 54%, Na 34%"}, {"frequency_cm-1": 122, "symmetry": "Au (∥ b)", "relative_intensity": 0, "raman_active": false, "kinetic_energy": "Na 61%, O 29%"}, {"frequency_cm-1": 127, "symmetry": "Bg", "relative_intensity": null, "raman_active": true, "kinetic_energy": "O 47%, P 31%, Na 22%", "motion": "shifts P₃O₁₀ groups"}, {"frequency_cm-1": 129, "symmetry": "Bu (⊥ b)", "relative_intensity": 0, "raman_active": false, "kinetic_energy": "O 60%, Na 32%"}, {"frequency_cm-1": 145, "symmetry": "Au (∥ b)", "relative_intensity": 0, "raman_active": false, "kinetic_energy": "Na 55%, O 39%"}, {"frequency_cm-1": 145, "symmetry": "Ag", "relative_intensity": null, "raman_active": true, "kinetic_energy": "Na 59%, O 35%"}, {"frequency_cm-1": 147, "symmetry": "Bg", "relative_intensity": null, "raman_active": true, "kinetic_energy": "O 44%, Na 43%"}, {"frequency_cm-1": 148, "symmetry": "Au (∥ b)", "relative_intensity": 3, "raman_active": false, "kinetic_energy": "Na 56%, O 38%"}, {"frequency_cm-1": 149, "symmetry": "Bu (⊥ b)", "relative_intensity": 4, "raman_active": false, "kinetic_energy": "Na 79%"}, {"frequency_cm-1": 159, "symmetry": "Ag", "relative_intensity": null, "raman_active": true, "kinetic_energy": "Na 74%, O 23%"}, {"frequency_cm-1": 159, "symmetry": "Au (∥ b)", "relative_intensity": 6, "raman_active": false, "kinetic_energy": "Na 69%, O 24%"}, {"frequency_cm-1": 159, "symmetry": "Bu (⊥ b)", "relative_intensity": 2, "raman_active": false, "kinetic_energy": "Na 79%, O 19%"}, {"frequency_cm-1": 160, "symmetry": "Bg", "relative_intensity": null, "raman_active": true, "kinetic_energy": "O 46%, Na 44%"}, {"frequency_cm-1": 166, "symmetry": "Au (∥ b)", "relative_intensity": 0, "raman_active": false, "kinetic_energy": "Na 68%, O 27%"}, {"frequency_cm-1": 166, "symmetry": "Ag", "relative_intensity": null, "raman_active": true, "kinetic_energy": "Na 67%, O 23%"}, {"frequency_cm-1": 167, "symmetry": "Bg", "relative_intensity": null, "raman_active": true, "kinetic_energy": "Na 73%, O 18%"}, {"frequency_cm-1": 178, "symmetry": "Au (∥ b)", "relative_intensity": 0, "raman_active": false, "kinetic_energy": "Na 60%, O 23%, P 17%"}, {"frequency_cm-1": 179, "symmetry": "Bg", "relative_intensity": null, "raman_active": true, "kinetic_energy": "Na 68%, O 23%"}, {"frequency_cm-1": 181, "symmetry": "Ag", "relative_intensity": null, "raman_active": true, "kinetic_energy": "Na 54%, O 35%"}, {"frequency_cm-1": 184, "symmetry": "Bu (⊥ b)", "relative_intensity": 6, "raman_active": false, "kinetic_energy": "Na 56%, O 38%"}, {"frequency_cm-1": 189, "symmetry": "Bu (⊥ b)", "relative_intensity": 6, "raman_active": false, "kinetic_energy": "Na 73%, O 21%"}, {"frequency_cm-1": 190, "symmetry": "Au (∥ b)", "relative_intensity": 0, "raman_active": false, "kinetic_energy": "Na 63%, O 25%"}, {"frequency_cm-1": 192, "symmetry": "Ag", "relative_intensity": null, "raman_active": true, "kinetic_energy": "Na 76%, O 19%"}, {"frequency_cm-1": 202, "symmetry": "Bu (⊥ b)", "relative_intensity": 2, "raman_active": false, "kinetic_energy": "Na 57%, O 37%"}, {"frequency_cm-1": 206, "symmetry": "Ag", "relative_intensity": null, "raman_active": true, "kinetic_energy": "O 63%, Na 27%", "motion": "bends P₃O₁₀ groups"}, {"frequency_cm-1": 207, "symmetry": "Bg", "relative_intensity": null, "raman_active": true, "kinetic_energy": "Na 69%, O 26%"}, {"frequency_cm-1": 211, "symmetry": "Bu (⊥ b)", "relative_intensity": 18, "raman_active": false, "kinetic_energy": "Na 73%, O 20%"}, {"frequency_cm-1": 213, "symmetry": "Bg", "relative_intensity": null, "raman_active": true, "kinetic_energy": "O 51%, Na 48%"}, {"frequency_cm-1": 223, "symmetry": "Au (∥ b)", "relative_intensity": 5, "raman_active": false, "kinetic_energy": "Na 83%"}, {"frequency_cm-1": 226, "symmetry": "Bg", "relative_intensity": null, "raman_active": true, "kinetic_energy": "Na 51%, O 39%"}, {"frequency_cm-1": 232, "symmetry": "Au (∥ b)", "relative_intensity": 0, "raman_active": false, "kinetic_energy": "O 59%, Na 40%", "motion": "bends P₃O₁₀ groups"}, {"frequency_cm-1": 234, "symmetry": "Bu (⊥ b)", "relative_intensity": 9, "raman_active": false, "kinetic_energy": "Na 80%, O 17%"}, {"frequency_cm-1": 240, "symmetry": "Bu (⊥ b)", "relative_intensity": 2, "raman_active": false, "kinetic_energy": "O 55%, Na 36%"}, {"frequency_cm-1": 242, "symmetry": "Ag", "relative_intensity": null, "raman_active": true, "kinetic_energy": "Na 49%, O 47%"}, {"frequency_cm-1": 243, "symmetry": "Ag", "relative_intensity": null, "raman_active": true, "kinetic_energy": "O 47%, Na 29%, P 23%", "motion": "bends P₃O₁₀ groups"}, {"frequency_cm-1": 248, "symmetry": "Au (∥ b)", "relative_intensity": 0, "raman_active": false, "kinetic_energy": "Na 66%, O 31%"}, {"frequency_cm-1": 251, "symmetry": "Bg", "relative_intensity": null, "raman_active": true, "kinetic_energy": "O 72%, Na 19%", "motion": "bends P₃O₁₀ groups"}, {"frequency_cm-1": 257, "symmetry": "Au (∥ b)", "relative_intensity": 15, "raman_active": false, "kinetic_energy": "Na 50%, O 34%, P 16%"}, {"frequency_cm-1": 269, "symmetry": "Bu (⊥ b)", "relative_intensity": 3, "raman_active": false, "kinetic_energy": "Na 59%, O 35%"}, {"frequency_cm-1": 278, "symmetry": "Bu (⊥ b)", "relative_intensity": 4, "raman_active": false, "kinetic_energy": "Na 49%, O 49%"}, {"frequency_cm-1": 280, "symmetry": "Ag", "relative_intensity": null, "raman_active": true, "kinetic_energy": "Na 69%, O 23%"}, {"frequency_cm-1": 290, "symmetry": "Bg", "relative_intensity": null, "raman_active": true, "kinetic_energy": "Na 68%, O 29%"}, {"frequency_cm-1": 294, "symmetry": "Au (∥ b)", "relative_intensity": 3, "raman_active": false, "kinetic_energy": "Na 65%, O 27%"}, {"frequency_cm-1": 327, "symmetry": "Ag", "relative_intensity": null, "raman_active": true, "kinetic_energy": "O 91%", "motion": "bends P₃O₁₀ groups"}, {"frequency_cm-1": 328, "symmetry": "Bg", "relative_intensity": null, "raman_active": true, "kinetic_energy": "O 81%", "motion": "bends P₃O₁₀ groups"}, {"frequency_cm-1": 339, "symmetry": "Bu (⊥ b)", "relative_intensity": 0, "raman_active": false, "kinetic_energy": "O 78%", "motion": "bends P₃O₁₀ groups"}, {"frequency_cm-1": 346, "symmetry": "Au (∥ b)", "relative_intensity": 0, "raman_active": false, "kinetic_energy": "O 82%", "motion": "bends P₃O₁₀ groups"}, {"frequency_cm-1": 355, "symmetry": "Ag", "relative_intensity": null, "raman_active": true, "kinetic_energy": "O 81%", "motion": "bends P₃O₁₀ groups"}, {"frequency_cm-1": 360, "symmetry": "Au (∥ b)", "relative_intensity": 0, "raman_active": false, "kinetic_energy": "O 81%", "motion": "bends P₃O₁₀ groups"}, {"frequency_cm-1": 378, "symmetry": "Bg", "relative_intensity": null, "raman_active": true, "kinetic_energy": "O 87%", "motion": "bends P₃O₁₀ groups"}, {"frequency_cm-1": 389, "symmetry": "Bu (⊥ b)", "relative_intensity": 2, "raman_active": false, "kinetic_energy": "O 86%", "motion": "bends P₃O₁₀ groups"}, {"frequency_cm-1": 432, "symmetry": "Ag", "relative_intensity": null, "raman_active": true, "kinetic_energy": "O 98%", "motion": "bends P₃O₁₀ groups"}, {"frequency_cm-1": 435, "symmetry": "Au (∥ b)", "relative_intensity": 0, "raman_active": false, "kinetic_energy": "O 99%", "motion": "bends P₃O₁₀ groups"}, {"frequency_cm-1": 468, "symmetry": "Au (∥ b)", "relative_intensity": 6, "raman_active": false, "kinetic_energy": "O 91%", "motion": "bends P₃O₁₀ groups"}, {"frequency_cm-1": 469, "symmetry": "Ag", "relative_intensity": null, "raman_active": true, "kinetic_energy": "O 92%", "motion": "bends P₃O₁₀ groups"}, {"frequency_cm-1": 471, "symmetry": "Bu (⊥ b)", "relative_intensity": 44, "raman_active": false, "kinetic_energy": "O 69%, P 30%", "motion": "bends P₃O₁₀ groups"}, {"frequency_cm-1": 483, "symmetry": "Bg", "relative_intensity": null, "raman_active": true, "kinetic_energy": "O 76%, P 23%", "motion": "bends P₃O₁₀ groups"}, {"frequency_cm-1": 498, "symmetry": "Bu (⊥ b)", "relative_intensity": 13, "raman_active": false, "kinetic_energy": "O 82%, P 16%", "motion": "bends P₃O₁₀ groups"}, {"frequency_cm-1": 502, "symmetry": "Bg", "relative_intensity": null, "raman_active": true, "kinetic_energy": "O 89%", "motion": "bends P₃O₁₀ groups"}, {"frequency_cm-1": 509, "symmetry": "Bu (⊥ b)", "relative_intensity": 15, "raman_active": false, "kinetic_energy": "O 81%, P 17%", "motion": "bends P₃O₁₀ groups"}, {"frequency_cm-1": 519, "symmetry": "Bg", "relative_intensity": null, "raman_active": true, "kinetic_energy": "O 74%, P 23%", "motion": "bends P₃O₁₀ groups"}, {"frequency_cm-1": 528, "symmetry": "Ag", "relative_intensity": null, "raman_active": true, "kinetic_energy": "O 72%, P 27%", "motion": "bends P₃O₁₀ groups"}, {"frequency_cm-1": 533, "symmetry": "Au (∥ b)", "relative_intensity": 2, "raman_active": false, "kinetic_energy": "O 74%, P 25%", "motion": "bends P₃O₁₀ groups"}, {"frequency_cm-1": 546, "symmetry": "Ag", "relative_intensity": null, "raman_active": true, "kinetic_energy": "O 81%, P 18%", "motion": "bends P₃O₁₀ groups"}, {"frequency_cm-1": 546, "symmetry": "Au (∥ b)", "relative_intensity": 0, "raman_active": false, "kinetic_energy": "O 80%, P 19%", "motion": "bends P₃O₁₀ groups"}, {"frequency_cm-1": 560, "symmetry": "Bu (⊥ b)", "relative_intensity": 21, "raman_active": false, "kinetic_energy": "O 77%, P 22%", "motion": "bends P₃O₁₀ groups"}, {"frequency_cm-1": 563, "symmetry": "Bg", "relative_intensity": null, "raman_active": true, "kinetic_energy": "O 78%, P 21%", "motion": "bends P₃O₁₀ groups"}, {"frequency_cm-1": 569, "symmetry": "Au (∥ b)", "relative_intensity": 0, "raman_active": false, "kinetic_energy": "O 64%, P 34%", "motion": "bends P₃O₁₀ groups"}, {"frequency_cm-1": 587, "symmetry": "Ag", "relative_intensity": null, "raman_active": true, "kinetic_energy": "O 67%, P 32%", "motion": "bends P₃O₁₀ groups"}, {"frequency_cm-1": 589, "symmetry": "Bu (⊥ b)", "relative_intensity": 42, "raman_active": false, "kinetic_energy": "O 80%, P 20%", "motion": "bends P₃O₁₀ groups"}, {"frequency_cm-1": 603, "symmetry": "Bg", "relative_intensity": null, "raman_active": true, "kinetic_energy": "O 81%, P 19%", "motion": "bends P₃O₁₀ groups"}, {"frequency_cm-1": 648, "symmetry": "Bu (⊥ b)", "relative_intensity": 25, "raman_active": false, "kinetic_energy": "P 56%, O 44%", "motion": "bends P₃O₁₀ groups"}, {"frequency_cm-1": 672, "symmetry": "Bg", "relative_intensity": null, "raman_active": true, "kinetic_energy": "P 60%, O 40%", "motion": "stretches P–O"}, {"frequency_cm-1": 725, "symmetry": "Au (∥ b)", "relative_intensity": 12, "raman_active": false, "kinetic_energy": "O 70%, P 30%", "motion": "stretches P–O symmetrically"}, {"frequency_cm-1": 728, "symmetry": "Ag", "relative_intensity": null, "raman_active": true, "kinetic_energy": "O 68%, P 31%", "motion": "stretches P–O symmetrically"}, {"frequency_cm-1": 873, "symmetry": "Bu (⊥ b)", "relative_intensity": 100, "raman_active": false, "kinetic_energy": "O 75%, P 25%", "motion": "stretches P–O antisymmetrically"}, {"frequency_cm-1": 883, "symmetry": "Bg", "relative_intensity": null, "raman_active": true, "kinetic_energy": "O 74%, P 25%", "motion": "stretches P–O antisymmetrically"}, {"frequency_cm-1": 931, "symmetry": "Ag", "relative_intensity": null, "raman_active": true, "kinetic_energy": "O 86%", "motion": "stretches P–O"}, {"frequency_cm-1": 937, "symmetry": "Au (∥ b)", "relative_intensity": 6, "raman_active": false, "kinetic_energy": "O 87%", "motion": "stretches P–O"}, {"frequency_cm-1": 985, "symmetry": "Ag", "relative_intensity": null, "raman_active": true, "kinetic_energy": "O 97%", "motion": "stretches P–O symmetrically"}, {"frequency_cm-1": 988, "symmetry": "Au (∥ b)", "relative_intensity": 0, "raman_active": false, "kinetic_energy": "O 96%", "motion": "stretches P–O symmetrically"}, {"frequency_cm-1": 1007, "symmetry": "Bu (⊥ b)", "relative_intensity": 3, "raman_active": false, "kinetic_energy": "O 85%", "motion": "stretches P–O"}, {"frequency_cm-1": 1008, "symmetry": "Bg", "relative_intensity": null, "raman_active": true, "kinetic_energy": "O 85%", "motion": "stretches P–O"}, {"frequency_cm-1": 1092, "symmetry": "Au (∥ b)", "relative_intensity": 31, "raman_active": false, "kinetic_energy": "O 70%, P 30%", "motion": "stretches P–O symmetrically"}, {"frequency_cm-1": 1093, "symmetry": "Ag", "relative_intensity": null, "raman_active": true, "kinetic_energy": "O 70%, P 30%", "motion": "stretches P–O symmetrically"}, {"frequency_cm-1": 1133, "symmetry": "Bg", "relative_intensity": null, "raman_active": true, "kinetic_energy": "O 56%, P 44%", "motion": "stretches P–O antisymmetrically"}, {"frequency_cm-1": 1135, "symmetry": "Bu (⊥ b)", "relative_intensity": 92, "raman_active": false, "kinetic_energy": "O 55%, P 45%", "motion": "stretches P–O antisymmetrically"}, {"frequency_cm-1": 1140, "symmetry": "Ag", "relative_intensity": null, "raman_active": true, "kinetic_energy": "O 55%, P 45%", "motion": "stretches P–O antisymmetrically"}, {"frequency_cm-1": 1154, "symmetry": "Au (∥ b)", "relative_intensity": 99, "raman_active": false, "kinetic_energy": "O 54%, P 46%", "motion": "stretches P–O antisymmetrically"}, {"frequency_cm-1": 1159, "symmetry": "Bg", "relative_intensity": null, "raman_active": true, "kinetic_energy": "O 55%, P 45%", "motion": "stretches P–O antisymmetrically"}, {"frequency_cm-1": 1165, "symmetry": "Ag", "relative_intensity": null, "raman_active": true, "kinetic_energy": "O 55%, P 45%", "motion": "stretches P–O antisymmetrically"}, {"frequency_cm-1": 1169, "symmetry": "Bu (⊥ b)", "relative_intensity": 40, "raman_active": false, "kinetic_energy": "O 54%, P 46%", "motion": "stretches P–O antisymmetrically"}, {"frequency_cm-1": 1184, "symmetry": "Au (∥ b)", "relative_intensity": 7, "raman_active": false, "kinetic_energy": "O 55%, P 45%", "motion": "stretches P–O antisymmetrically"}, {"frequency_cm-1": 1209, "symmetry": "Bu (⊥ b)", "relative_intensity": 29, "raman_active": false, "kinetic_energy": "O 55%, P 45%", "motion": "stretches P–O antisymmetrically"}, {"frequency_cm-1": 1237, "symmetry": "Bg", "relative_intensity": null, "raman_active": true, "kinetic_energy": "O 54%, P 46%", "motion": "stretches P–O antisymmetrically"}]}, "ground_state": {"method": "r²SCAN", "program": "dft", "energy_above_hull_meV_per_atom": 0, "magnetic_order": "none"}, "notes_on_the_results": {"notes": ["The second strongest line, at 1154 cm⁻¹, is 99% as strong as the strongest, so a small error could make them change places.", "The Born charges, as means over directions and each element's atoms, are 1.08 for Na, 3.10 for P and −1.47 for O. A line's dipole needn't follow from the mean Born charges, since their principal values run from −2.93 to −0.88 for O.", "The remaining notes are on the crystal's structure and ground state.", "Another structure of this formula, a measured one (COD 2310801) in space group C2/c too but with its atoms arranged differently, lies 7 meV per atom above the crystal."]}, "run_times": {"this_property": ["r²SCAN DFPT Γ-point phonons, permittivity and Born charges with their ground state (36 atoms, 24 k-points, further k-points of its own for the field's response): 3.3 min on 16 vCPUs (Intel Xeon)."]}}